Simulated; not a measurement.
{"material": "amorphous Si₅₀N₃₅H₁₅ at 2.273 g/cm³", "nominal_atomic_percent": {"H": 15.0, "N": 35.0, "Si": 50.0}, "how_its_cells_were_made": "Learned potentials (NEPs) cooled 6 melts of about 112 atoms (starting temperature 3500 to 3900 K) at 7.7 to 120 K/ps, at the stated density. Of several coolings of each, the amorphous one of lowest energy was annealed by the learned potential PET-MAD. The amorphous ones were 6 from NEP89. VASP, in r²SCAN+rVV10 without spin, then relaxed each glass's atoms at 0 K. Springs hindered gas molecules from forming while it was hot. The density is an input. So fast a quench leaves far more dangling bonds than a real film has, and the composition may really crystallise or unmix.", "cell": "Number 6 of 6. One cell's values scatter about the glass's.", "atoms_in_the_cell": {"H": 17, "N": 39, "Si": 56}, "structure": {"method": "A learned potential's quench, last relaxed in r²SCAN+rVV10 by our DFT code.", "cubic_cell_side_angstrom": 11.599, "positions_angstrom": {"H": [[10.44, 10.67, 5.1], [7.13, 4.48, 4.94], [2.03, 5.34, 8.22], [5.03, 3.57, 6.42], [8.43, 9.49, 5.64], [6.42, 4.94, 2.48], [5.13, 6.15, 7.68], [9.41, 0.3, 2.22], [10.0, 1.63, 4.18], [8.88, 1.23, 8.63], [8.72, 0.14, 6.43], [9.7, 9.28, 1.93], [4.66, 1.45, 7.54], [4.27, 5.45, 5.75], [1.28, 0.85, 5.28], [8.37, 0.24, 10.76], [4.6, 7.07, 5.57]], "N": [[11.01, 6.99, 2.33], [0.31, 6.71, 11.33], [6.92, 4.8, 1.61], [11.1, 4.89, 7.69], [9.63, 2.4, 3.63], [10.71, 9.15, 10.09], [1.79, 5.41, 3.74], [1.11, 6.2, 5.97], [10.14, 2.42, 0.82], [0.6, 2.4, 8.19], [10.49, 5.11, 4.41], [0.99, 1.45, 1.97], [7.98, 4.16, 5.38], [0.52, 4.38, 1.44], [10.31, 8.23, 4.38], [8.36, 6.59, 3.04], [9.69, 6.39, 9.66], [7.98, 7.27, 0.28], [5.57, 3.51, 9.0], [9.6, 5.13, 0.76], [10.39, 3.53, 10.02], [8.34, 4.19, 8.33], [10.37, 9.25, 7.37], [7.97, 8.58, 9.33], [7.5, 1.99, 1.67], [9.85, 2.9, 6.31], [2.2, 8.25, 4.54], [1.31, 10.19, 8.91], [1.34, 10.59, 0.08], [0.48, 9.91, 2.69], [7.09, 2.05, 7.05], [6.87, 5.96, 9.68], [0.51, 7.41, 8.56], [0.82, 3.41, 5.6], [1.13, 2.41, 11.05], [4.0, 6.31, 5.29], [2.74, 1.08, 9.26], [10.97, 0.47, 10.02], [7.7, 3.54, 11.0]], "Si": [[9.51, 3.69, 4.75], [7.07, 4.24, 9.53], [2.36, 2.27, 7.96], [2.71, 9.35, 0.0], [9.41, 3.63, 11.44], [11.55, 2.17, 9.79], [5.45, 6.71, 9.03], [2.89, 11.04, 8.79], [2.43, 2.25, 2.78], [2.09, 2.12, 5.35], [0.53, 8.99, 7.84], [2.84, 2.07, 10.73], [3.26, 11.21, 3.01], [10.03, 9.37, 5.66], [7.08, 7.81, 3.21], [6.01, 10.08, 6.95], [3.82, 3.76, 9.45], [0.58, 4.95, 4.88], [9.29, 0.17, 9.58], [6.67, 3.28, 0.82], [1.28, 11.29, 1.73], [11.38, 3.3, 6.98], [6.81, 8.4, 0.96], [4.57, 10.09, 10.23], [9.17, 1.76, 2.1], [4.14, 0.56, 4.97], [6.25, 8.91, 8.93], [1.96, 9.27, 6.03], [2.05, 4.54, 2.28], [10.83, 8.72, 2.7], [8.14, 7.04, 10.15], [0.84, 5.99, 7.63], [2.39, 6.6, 4.85], [8.22, 5.93, 1.39], [4.4, 2.03, 1.17], [5.02, 7.39, 2.17], [3.65, 5.92, 10.32], [6.01, 10.52, 0.48], [7.28, 0.49, 6.31], [4.26, 9.57, 1.78], [5.53, 2.65, 7.48], [2.02, 7.11, 11.45], [6.29, 0.74, 1.91], [6.35, 0.04, 4.2], [0.28, 2.68, 0.96], [3.76, 10.57, 6.67], [9.42, 9.53, 8.91], [1.74, 9.76, 3.87], [8.27, 3.32, 6.86], [11.18, 5.81, 1.06], [9.98, 6.61, 3.7], [0.27, 10.56, 10.27], [9.89, 4.81, 8.9], [11.1, 7.4, 9.98], [6.88, 9.46, 4.86], [3.6, 5.86, 1.1]]}}, "density": {"method": "It's an input.", "g_per_cm3": 2.27}, "pressure": {"method": "The static pressure at that density, in r²SCAN+rVV10 by our DFT code.", "known_error": "It was within 1.5 GPa of VASP's in 19 films. It depends on the quench, and isn't a prediction of a deposited film's stress.", "gpa": -3.2}, "thermal_conductivity": {"method": "Calculated by the harmonic theory of Allen and Feldman, in r²SCAN+rVV10 without spin, by our plane-wave PAW DFT code. That relaxed the cell's atoms again at its volume, to 0.003 eV/Å, and found its force constants by perturbation theory, at 500 eV and the k-point (¼, ¼, ¼). They were interpolated to 4×4×4 wavevectors, with the long-ranged forces of the Born charges. A mode's diffusivity sums its couplings to the others by the heat flux, and we gave that sum's delta function a Gaussian's standard deviation of 1.4 meV, which is four spacings of the lower half of the modes. The modes have Bose–Einstein statistics, and the structure is frozen at every temperature. Anharmonicity, the long free paths of sound waves, any electrons' heat and a film's interfaces are left out.", "known_error": "It failed its check, and can read far too low. For 17 films of silicon nitride, silicon and carbon at room temperature, it gave a median 0.7 of the measured value, and 0.4 to 1.0 for eight in ten. It told them apart no better than one constant does. Hydrogenated silicon came out at a third of the measured value, and a bulk diamond-like carbon at under a tenth. Three carbon films read 0.8 to 1.5 at room temperature, and 0.4 to 0.9 at 100 K.", "cautions": ["Some of these results are doubtful; see the notes after them."], "at_300_k_w_per_m_k": 0.79, "along_x_y_and_z_at_300_k_w_per_m_k": [0.723, 0.8, 0.845], "by_temperature_w_per_m_k": {"100 K": 0.37, "150 K": 0.537, "200 K": 0.652, "250 K": 0.732, "300 K": 0.79, "400 K": 0.864, "500 K": 0.907, "600 K": 0.934}, "notes_on_the_results": {"cautions": ["In this cell, halving or doubling the Gaussian changes the value at 100 K by 15%."]}}, "dielectric_response": {"method": "Perturbation theory in r²SCAN+rVV10 by our DFT code, on a shifted 2×2×2 mesh, with the ions' part from the harmonic modes at Γ. One soft mode can dominate that part in a cell.", "known_error": "These weren't checked against measurements, and defect levels in a quenched cell's gap can inflate them. In 16 cells the electronic constant was a median 7% above that of a method in VASP, and the static one 11%.", "electronic_dielectric_constant": 6.92, "static_dielectric_constant": 10.3, "mean_born_charges_e": {"H": -0.35, "N": -2.77, "Si": 2.04}}, "run_times": ["r²SCAN+rVV10 relaxation, perturbation theory with a field and Allen–Feldman sums in our DFT code (112 atoms): 911 s on 16 vCPUs (AMD EPYC)."]}